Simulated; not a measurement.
{"formula": "Zr2CuAl4", "space_group": "Cmcm", "property": "relaxed structure and formation energy", "method": {"name": "r²SCAN", "program": "dft", "known_error": "On alloys and other crystals with few anions or none in our tests, it missed measured formation enthalpies by 0.05 eV per atom and volumes by 1.5% on average. Its competing phases and elements may have used any of our builds. Put on one zero, their energies agreed within 0.13 meV per atom in nine of ten, but about one magnetic run in fifty ended in another state."}, "notes": ["A learned potential took the relaxation's first steps, and DFT finished it. No distortion of lower symmetry was looked for, except any that an order of spins or orbitals brings, so the crystal may be unstable against one.", "The hull is built from a list of measured and predicted phases of these elements, in the same method. Most of those were relaxed by a learned potential and then loosely by DFT, which in a few left the potential's cell as it was.", "In our tests the cohesive energies of 22 transition metals missed by 0.4 eV per atom on average, and a compound carries its elements' errors in proportion.", "The states at the Fermi level are averaged over about 0.1 eV.", "A label such as Zr1 counts that element's sites, in the structure's order.", "The formation energy is relative to ω-Zr (lower in r²SCAN than its usual form), fcc Cu and fcc Al.", "Our list of phases has no other structure of this formula, so none was compared."], "structure": {"cell": {"a": 6.76, "b": 17.76, "c": 3.984}, "sites": [["Zr", "4c", 0, 0.0746, 0.25], ["Zr", "4c", 0, 0.644, 0.25], ["Cu", "4c", 0, 0.2363, 0.25], ["Al", "8g", 0.1922, 0.8094, 0.25], ["Al", "8g", 0.1992, 0.4534, 0.25]], "relaxed_in": "r²SCAN", "before_relaxation": {"source": "a calculated one from the Alexandria database", "space_group": "Cmcm", "cell": {"a": 6.78, "b": 17.88, "c": 4.008}, "sites": [["Zr", "4c", 0, 0.0738, 0.25], ["Zr", "4c", 0, 0.6439, 0.25], ["Cu", "4c", 0, 0.2357, 0.25], ["Al", "8g", 0.1929, 0.8103, 0.25], ["Al", "8g", 0.1992, 0.4532, 0.25]]}}, "values": {"formation_energy_eV_per_atom": -0.501, "energy_above_hull_meV_per_atom": 57, "cohesive_energy_eV_per_atom": 4.74, "band_gap_eV": 0.0, "states_at_fermi_level_per_eV_per_atom": 0.46, "unenhanced_sommerfeld_coefficient_mJ_per_K2_per_mol_of_atoms": 1.1, "density_g_per_cm3": 4.91, "volume_Å3_per_atom": 17.09, "magnetic_order": "none", "dimensions_of_bonding": 3, "is_polar": false, "nearest_neighbours_Å": {"Cu–Al": 2.45, "Al–Al": 2.59, "Zr–Cu": 2.87}, "neighbours": {"Zr1": "1 Cu at 2.87 Å, 10 Al (4 at 2.89, 2 at 2.96 and 4 at 3.15 Å) and 4 Zr (2 at 3.32 and 2 at 3.60 Å)", "Zr2": "2 Cu at 2.91 Å, 10 Al (4 at 2.96, 4 at 3.00 and 2 at 3.21 Å) and 2 Zr at 3.60 Å", "Cu": "6 Al (2 at 2.45 and 4 at 2.51 Å) and 3 Zr (1 at 2.87 and 2 at 2.91 Å)", "Al1": "3 Cu (1 at 2.45 and 2 at 2.51 Å), 4 Al (1 at 2.60, 1 at 2.66 and 2 at 3.01 Å) and 5 Zr (2 at 3.00, 2 at 3.15 and 1 at 3.21 Å)", "Al2": "4 Al (2 at 2.59, 1 at 2.66 and 1 at 2.69 Å) and 5 Zr (2 at 2.89 and 3 at 2.96 Å)"}, "shortest_distances_of_other_pairs_Å": {"Cu–Cu": 3.95}, "lowest_mixture_of_other_formulas": [{"formula": "ZrCuAl2", "space_group": "R-3m", "share_of_atoms": 0.571, "formation_energy_eV_per_atom": -0.521, "structure_is_from": "Alexandria"}, {"formula": "ZrAl2", "space_group": "P6_3/mmc", "share_of_atoms": 0.429, "formation_energy_eV_per_atom": -0.607, "structure_is_from": "the Materials Project"}], "energy_above_that_mixture_meV_per_atom": 57}, "notes_on_the_results": {"notes": ["No lower state came from starting with parallel or opposed spins."]}, "run_times": {"relaxation_and_ground_state": ["The learned potential PET-MAD, first guess at the structure, which DFT may not use (14 atoms): 15 s on 4 vCPUs (AMD EPYC).", "r²SCAN single point, 3 runs (14 atoms): from 7 s (144 k-points, light settings) to 10 s (168 k-points, light settings) on 4 vCPUs (AMD EPYC), summing to 25 s.", "r²SCAN single point, 9 runs: from 8 s (14 atoms, 168 k-points, spin-polarised, light settings) to 25 s (28 atoms, 72 k-points, spin-polarised, light settings) on 16 vCPUs (AMD EPYC), summing to 2.1 min.", "r²SCAN relaxation (14 atoms, 192 k-points, 6 steps): 13 s on 16 vCPUs (AMD EPYC).", "r²SCAN single point with band energies (14 atoms, 200 k-points, bands at 183 k-points): 10 s on 16 vCPUs (AMD EPYC).", "Together these used 42 vCPU-minutes."]}}